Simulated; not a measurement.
{"material": "amorphous SiO₂/largely crystalline HfO₂ with an oxide layer of 75% Pr and 25% Ba", "family": "dipole layers between amorphous silica and largely crystalline hafnia", "design": {"dopant": "Ba", "codopant": "Pr", "share": 75}, "added_cations_1e14_per_cm2": {"Ba": 1.81, "Pr": 5.44}, "method": "Learned potentials made this structure. NEP89 quenched the two films, and PET-MAD relaxed them, and then, with every mass set to 25 u, melted the middle of the stack at 5000 K, held it at 3200 K for 4.5 ps, cooled it to 1400 K in 9 ps and then to 100 K, and relaxed it. r²SCAN in our DFT code at 500 eV (PAW, Γ point, dipole correction) then relaxed it for up to 12 steps, towards 0.12 eV/Å. Atoms tagged 0 stayed where the potentials put them, and those tagged 2 moved as one body. The undoped stacks' and crystalline oxides' values were calculated beforehand in our DFT code, with the same PAW files. A threshold shift is the vacuum step of a blank, which is the same stack with a layer of HfO₂, less this stack's. The learned potential is poor for open 4f shells, so it melted La in place of Pr, and only the DFT relaxation tells the two apart. There Pr is trivalent, with its 4f electrons held in the core, so their levels are left out of the gap.", "check_against_measurements": "This method missed its check: for six elements, differences between mean shifts were 0.32 V off, where 0.25 was allowed and predicting no change gives 0.44. That supports a large change's direction, and not its size. The other quantities are unchecked. No measured shift was compared for Ba. No measured shift was compared for Pr.", "limits": "There is no silicon channel, gate metal or fixed charge, and the layer was put at the interface by hand. The potentials have no explicit long-range electrostatics. PET-MAD's energies favour large dipoles more than r²SCAN's do, so it probably exaggerates differences between layers. The slab's free faces can set its gap. The melt's height is fixed by an assumed volume for each oxide, which the added thickness mostly repeats.", "note": "This is one small glass. Its step scatters from glass to glass by 0.6 to 1.2 V, depending on the layer, so only the mean of many is a prediction. A state's shares are as our DFT code divides it among the atoms, and another division would give other shares.", "caution": "Some of these results are doubtful; see the notes after them.", "zero_of_the_shifts": "The blank only adds HfO₂ to HfO₂, which should shift nothing, yet its vacuum step lies 0.26 ± 0.05 V from that of the stack with no layer, for an unknown cause. So the zero of these shifts is unsure by about that much, and those from the blank were mostly more negative than the measured ones.", "threshold_shift_of_all_cells_V": {"mean": -0.905, "standard_error": 0.081, "cells": 128, "mean_from_the_stack_with_no_layer": -0.641}, "r2SCAN": {"vacuum_step_hafnia_less_silica_eV": -0.572, "slab_gap_eV": 3.592, "highest_filled_state_shares": {"Si": 0.02, "O": 0.94, "Hf": 0.03, "Pr": 0.0, "Ba": 0.0}, "lowest_empty_state_shares": {"Si": 0.0, "O": 0.4, "Hf": 0.59, "Pr": 0.01, "Ba": 0.0}, "threshold_shift_V": -0.954, "largest_force_left_eV_per_angstrom": 0.307, "dopants": {"Ba": {"effective_coordination_number": 5.65, "oxygen_bond_angstrom": 2.712, "share_of_its_oxygens_on_Si": 0.44, "share_of_its_oxygens_on_Hf": 0.44}, "Pr": {"effective_coordination_number": 5.62, "oxygen_bond_angstrom": 2.432, "share_of_its_oxygens_on_Si": 0.55, "share_of_its_oxygens_on_Hf": 0.52}}, "Si_O_Si_bridges": 41, "oxygens_on_one_Si": 14, "O_O_bonds": 0}, "structure_from_the_learned_potentials": {"cell_angstrom": [10.5, 10.5, 30.0], "elements": "Si Si O O Si O Si O Si Si O O O O O O Si O O Si O O Si O O O O O Si O O O O Si O O Si Si O O Si O Si Si O O Si Si O O O O O O Si O O O O O O O Si O O Si O Si Si O O Si O O O Hf Hf O Hf Hf O Hf Hf O O O O O O Hf O O O O O O O O O Hf Hf O O O Hf Hf O O O Hf O O O O Hf O Hf O O Hf Hf O Hf Hf Hf Hf O O O O O Hf O Hf O O O O O Hf O O O Hf Pr Ba Pr Pr O O O Pr O O Pr O O Pr O Ba O O O", "tags": "1010111100011110001000011011000000011001111000111010100111000110000100011122122211121221221112212221211211121222212111221211212111222211212111221111111111111111111", "positions_angstrom": [[10.253, 3.108, 12.116], [3.743, 7.962, 6.424], [0.251, 2.633, 13.616], [6.683, 7.696, 8.318], [0.792, 9.126, 13.617], [1.346, 7.821, 9.855], [5.942, 8.371, 14.023], [2.697, 5.603, 9.487], [7.82, 4.75, 7.477], [2.595, 2.684, 7.753], [5.491, 1.182, 6.59], [1.167, 1.936, 15.971], [3.878, 5.258, 16.096], [6.74, 8.251, 12.611], [4.954, 9.696, 13.738], [7.615, 5.301, 8.995], [2.109, 6.927, 8.733], [10.08, 1.79, 8.589], [6.011, 6.555, 10.751], [6.416, 6.373, 9.203], [4.412, 10.348, 8.552], [3.906, 3.559, 8.072], [4.159, 0.345, 7.016], [6.241, 1.458, 13.193], [6.919, 8.842, 15.18], [9.396, 4.462, 7.313], [5.883, 4.32, 14.971], [5.2, 0.104, 11.102], [6.806, 7.455, 6.707], [1.114, 6.364, 7.601], [6.284, 1.548, 9.086], [2.072, 2.208, 9.189], [2.573, 7.153, 5.571], [4.028, 4.717, 9.193], [5.128, 5.672, 8.54], [1.341, 10.41, 9.609], [8.529, 8.766, 9.63], [6.64, 1.864, 7.521], [7.368, 5.939, 6.451], [4.498, 3.994, 10.573], [0.739, 9.193, 10.49], [0.442, 1.923, 11.143], [0.041, 1.595, 14.871], [9.496, 8.738, 6.779], [3.752, 9.564, 6.123], [1.523, 3.654, 7.08], [5.018, 0.513, 12.703], [0.748, 1.407, 9.649], [2.2, 8.719, 14.264], [0.493, 5.216, 5.384], [7.637, 5.737, 12.642], [6.892, 3.44, 7.244], [0.756, 4.364, 11.919], [9.544, 8.254, 8.34], [1.056, 6.641, 6.009], [8.296, 7.475, 10.584], [7.174, 9.718, 9.54], [1.128, 9.297, 12.026], [3.296, 7.754, 7.988], [2.926, 1.389, 6.862], [8.011, 1.134, 7.123], [9.652, 9.587, 10.448], [4.698, 5.421, 14.664], [10.473, 7.84, 5.826], [5.292, 7.533, 6.091], [9.605, 1.288, 7.095], [10.063, 10.273, 6.714], [5.752, 0.088, 9.587], [0.107, 3.94, 6.376], [7.954, 8.522, 6.236], [10.096, 2.412, 5.987], [7.258, 6.993, 11.76], [5.896, 9.405, 20.942], [8.218, 0.96, 19.841], [2.017, 4.069, 22.799], [8.737, 0.568, 24.181], [6.944, 2.325, 19.179], [4.735, 7.574, 22.606], [3.49, 0.57, 24.191], [6.151, 2.32, 23.081], [6.903, 2.655, 17.179], [2.071, 9.277, 18.864], [1.968, 2.232, 19.118], [9.988, 4.072, 22.595], [0.445, 2.324, 20.882], [9.987, 0.571, 22.599], [4.786, 2.323, 24.557], [8.068, 5.748, 17.404], [4.736, 0.574, 22.603], [0.904, 5.82, 23.081], [3.244, 2.404, 20.676], [8.424, 3.726, 19.362], [8.813, 6.035, 20.291], [9.985, 7.571, 22.596], [2.016, 7.572, 22.801], [6.323, 7.608, 19.066], [10.034, 2.323, 24.555], [7.594, 9.321, 24.605], [7.594, 5.816, 24.61], [7.154, 9.555, 19.197], [6.151, 9.32, 23.083], [3.815, 4.844, 13.416], [1.898, 9.378, 16.956], [2.344, 2.32, 24.616], [10.189, 7.529, 20.479], [9.991, 0.377, 20.484], [5.764, 4.206, 18.835], [2.345, 9.321, 24.616], [0.68, 7.651, 18.782], [3.489, 7.57, 24.193], [7.266, 0.57, 22.789], [4.736, 4.077, 22.605], [2.016, 0.57, 22.803], [3.161, 0.612, 18.816], [0.903, 2.32, 23.085], [5.857, 2.405, 20.908], [7.196, 5.749, 19.15], [3.433, 5.779, 20.21], [10.035, 9.316, 24.555], [8.74, 7.566, 24.182], [10.057, 4.222, 20.473], [7.593, 2.318, 24.604], [4.426, 0.52, 20.479], [4.566, 7.572, 20.332], [0.902, 9.319, 23.084], [5.002, 3.483, 16.783], [7.266, 4.07, 22.791], [3.409, 9.283, 20.623], [8.861, 9.033, 20.127], [7.822, 9.912, 17.421], [7.263, 7.568, 22.797], [3.489, 4.07, 24.192], [10.035, 5.817, 24.552], [8.739, 4.067, 24.18], [0.743, 5.781, 20.978], [9.05, 1.829, 15.444], [4.786, 5.821, 24.567], [4.645, 1.747, 16.043], [2.343, 5.821, 24.612], [4.453, 4.134, 20.474], [0.443, 5.508, 16.337], [5.901, 5.748, 20.942], [4.788, 9.323, 24.562], [6.149, 5.818, 23.088], [6.608, 3.742, 12.347], [9.249, 7.955, 16.328], [9.452, 3.933, 16.906], [6.93, 0.706, 15.646], [3.596, 1.264, 12.903], [0.651, 3.908, 18.785], [3.492, 7.789, 18.609], [2.23, 5.822, 17.941], [0.37, 0.093, 14.282], [0.644, 0.592, 18.923], [2.831, 0.164, 15.465], [8.689, 3.163, 11.918], [5.137, 6.977, 14.365], [2.824, 3.218, 11.942], [0.76, 9.296, 20.959], [1.344, 6.057, 13.958], [5.78, 0.61, 18.943], [10.178, 8.028, 13.928], [3.362, 3.511, 18.228]]}, "structure_after_r2SCAN": {"cell_angstrom": [10.5, 10.5, 30.0], "elements": "Si Si O O Si O Si O Si Si O O O O O O Si O O Si O O Si O O O O O Si O O O O Si O O Si Si O O Si O Si Si O O Si Si O O O O O O Si O O O O O O O Si O O Si O Si Si O O Si O O O Hf Hf O Hf Hf O Hf Hf O O O O O O Hf O O O O O O O O O Hf Hf O O O Hf Hf O O O Hf O O O O Hf O Hf O O Hf Hf O Hf Hf Hf Hf O O O O O Hf O Hf O O O O O Hf O O O Hf Pr Ba Pr Pr O O O Pr O O Pr O O Pr O Ba O O O", "tags": "1010111100011110001000011011000000011001111000111010100111000110000100011122122211121221221112212221211211121222212111221211212111222211212111221111111111111111111", "positions_angstrom": [[10.16, 3.03, 11.919], [3.743, 7.962, 6.424], [0.314, 2.896, 13.465], [6.683, 7.696, 8.318], [0.844, 9.366, 13.425], [1.332, 7.798, 9.854], [5.776, 8.534, 13.802], [2.699, 5.6, 9.482], [7.82, 4.75, 7.477], [2.595, 2.684, 7.753], [5.491, 1.182, 6.59], [1.116, 2.114, 15.943], [3.714, 5.523, 15.763], [6.661, 8.377, 12.441], [4.871, 9.934, 13.605], [7.615, 5.301, 8.995], [2.109, 6.927, 8.733], [10.08, 1.79, 8.589], [6.105, 6.43, 10.797], [6.416, 6.373, 9.203], [4.412, 10.348, 8.552], [3.906, 3.559, 8.072], [4.159, 0.345, 7.016], [6.053, 1.717, 12.905], [6.722, 8.929, 15.004], [9.396, 4.462, 7.313], [5.373, 4.477, 14.249], [5.129, 0.073, 11.029], [6.806, 7.455, 6.707], [1.114, 6.364, 7.601], [6.284, 1.548, 9.086], [2.072, 2.208, 9.189], [2.573, 7.153, 5.571], [4.028, 4.717, 9.193], [5.128, 5.672, 8.54], [1.329, 10.372, 9.376], [8.556, 8.809, 9.622], [6.64, 1.864, 7.521], [7.368, 5.939, 6.451], [4.5, 4.02, 10.582], [0.784, 9.239, 10.385], [0.386, 1.744, 11.124], [0.084, 1.811, 14.713], [9.496, 8.738, 6.779], [3.752, 9.564, 6.123], [1.523, 3.654, 7.08], [4.846, 0.702, 12.517], [0.761, 1.364, 9.606], [2.169, 8.802, 14.105], [0.493, 5.216, 5.384], [7.858, 5.891, 12.678], [6.892, 3.44, 7.244], [0.522, 4.282, 11.407], [9.544, 8.254, 8.34], [1.056, 6.641, 6.009], [8.323, 7.514, 10.556], [7.191, 9.736, 9.512], [1.297, 9.481, 11.854], [3.296, 7.754, 7.988], [2.926, 1.389, 6.862], [8.011, 1.134, 7.123], [9.692, 9.618, 10.424], [4.244, 5.708, 14.227], [10.473, 7.84, 5.826], [5.292, 7.533, 6.091], [9.605, 1.288, 7.095], [10.063, 10.273, 6.714], [5.752, 0.083, 9.564], [0.107, 3.94, 6.376], [7.954, 8.522, 6.236], [10.096, 2.412, 5.987], [7.321, 7.072, 11.765], [5.514, 9.553, 20.348], [7.792, 1.096, 19.455], [1.618, 4.192, 22.202], [8.338, 0.69, 23.584], [6.621, 2.446, 18.619], [4.336, 7.696, 22.008], [3.091, 0.693, 23.593], [5.752, 2.442, 22.483], [6.693, 2.868, 16.595], [1.613, 9.35, 18.36], [1.607, 2.314, 18.219], [9.588, 4.195, 21.997], [0.041, 2.444, 20.3], [9.587, 0.694, 22.001], [4.387, 2.446, 23.96], [7.677, 5.933, 16.855], [4.337, 0.696, 22.005], [0.504, 5.943, 22.483], [2.85, 2.473, 19.904], [8.108, 3.84, 18.774], [8.434, 6.135, 19.72], [9.586, 7.694, 21.998], [1.617, 7.695, 22.203], [5.959, 7.759, 18.487], [9.635, 2.445, 23.958], [7.195, 9.444, 24.007], [7.194, 5.938, 24.012], [6.798, 9.702, 18.654], [5.752, 9.443, 22.485], [3.096, 5.293, 13.163], [1.199, 9.461, 16.506], [1.944, 2.443, 24.019], [9.784, 7.619, 19.921], [9.616, 0.521, 19.908], [5.441, 4.305, 18.26], [1.945, 9.443, 24.018], [0.332, 7.649, 18.265], [3.089, 7.693, 23.595], [6.866, 0.692, 22.192], [4.337, 4.2, 22.008], [1.617, 0.693, 22.205], [2.82, 0.634, 18.038], [0.504, 2.442, 22.487], [5.469, 2.543, 20.306], [6.814, 5.893, 18.593], [3.074, 5.901, 19.577], [9.636, 9.439, 23.958], [8.34, 7.689, 23.584], [9.736, 4.31, 19.884], [7.193, 2.44, 24.006], [4.033, 0.668, 19.834], [4.198, 7.709, 19.727], [0.503, 9.442, 22.486], [4.748, 3.654, 16.235], [6.867, 4.193, 22.193], [3.032, 9.433, 20.047], [8.506, 9.143, 19.524], [7.667, 10.255, 17.021], [6.863, 7.691, 22.2], [3.089, 4.192, 23.594], [9.636, 5.94, 23.955], [8.34, 4.19, 23.582], [0.373, 5.893, 20.41], [9.038, 1.974, 15.137], [4.386, 5.944, 23.969], [4.485, 1.879, 15.553], [1.944, 5.943, 24.014], [4.049, 4.226, 19.847], [0.108, 5.705, 15.744], [5.506, 5.878, 20.345], [4.388, 9.445, 23.964], [5.75, 5.94, 22.491], [6.555, 3.948, 12.112], [9.178, 8.232, 16.035], [9.074, 4.166, 16.419], [6.799, 0.886, 15.205], [3.4, 1.385, 12.664], [0.328, 4.06, 18.167], [3.126, 7.962, 18.008], [1.901, 5.95, 17.316], [0.608, 0.41, 14.045], [0.27, 0.713, 18.361], [2.761, 0.171, 15.381], [8.593, 3.027, 11.874], [4.883, 7.177, 13.944], [2.65, 3.398, 11.882], [0.382, 9.408, 20.357], [0.506, 6.188, 13.242], [5.425, 0.763, 18.32], [10.02, 8.506, 13.598], [3.084, 3.655, 17.574]]}, "notes_on_the_results": {"known_limit": "Where our DFT code holds a lanthanide's 4f shell in the core, it uses pslibrary's PAW files with an added f projector. That projector was set by agreement with VASP, so a repeat in VASP isn't wholly independent. "}, "run_times": ["melt and quench of 2 cells with the learned potential PET-MAD, 64 runs (163 atoms): 4,009 to 5,451 s each on 4 vCPUs (AMD EPYC).", "r²SCAN relaxation in our DFT code, 128 runs (163 atoms): 138 to 1,197 s each on 16 vCPUs (AMD EPYC, Intel Xeon).", "HSE06 single point in our DFT code, 4 runs (163 atoms): 580 to 788 s each on 16 vCPUs (AMD EPYC)."]}